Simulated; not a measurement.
{"formula": "MnPt5Sb", "space_group": "P4/mmm", "property": "Bader charges", "method": {"name": "r²SCAN, with Bader's analysis of the density", "program": "our DFT code", "known_error": "In our tests on over 100 crystals, our DFT code's and VASP's mean charges of an element differed by 0.01 e in the median, and by about 0.3 e at most, in perchlorates, where our DFT code's match a calculation with all the electrons."}, "notes": ["A Bader charge is not an oxidation state: in a salt it's usually smaller, and in an alloy it also counts how the atoms share the space.", "Our own script averages the atoms' charges, and gives any maximum of the density on a bond between two like atoms of a non-metal or metalloid to those atoms.", "Electrons between the atoms, as in an electride, count as an atom's unless the density has a maximum there.", "The values leave out spin–orbit coupling.", "The remaining notes are on the crystal's structure and ground state.", "r²SCAN can give a metal moments that are too large, or that the real one lacks, and can choose the wrong order."], "values": {"mean_charges_e": {"Mn": 1.15, "Pt": -0.42, "Sb": 0.94}, "mean_basin_volumes_Å3": {"Mn": 9.7, "Pt": 18.3, "Sb": 16.8}}, "structure": {"cell": {"a": 3.941, "c": 7.597}, "sites": [["Mn", "1a", 0, 0, 0], ["Pt", "1c", 0.5, 0.5, 0], ["Pt", "4i", 0, 0.5, 0.2574], ["Sb", "1d", 0.5, 0.5, 0.5]], "relaxed_in": "r²SCAN", "starting_structure": "a calculated one, made by putting other elements into a structure from the Materials Project or the Crystallography Open Database and relaxing it with the learned potential PET-OMat"}, "ground_state": {"method": "r²SCAN", "program": "our DFT code", "energy_above_hull_meV_per_atom": 0, "magnetic_order": "ferromagnetic"}, "run_times": {"this_property": ["Our DFT code, r²SCAN single point with Bader charges (7 atoms, 784 k-points, spin-polarised): 77 s on 4 vCPUs (AMD EPYC)."]}}